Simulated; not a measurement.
{"material": "amorphous SiO₂/largely crystalline HfO₂ with an oxide layer of 50% Nb and 50% Tm, at 10.9×10¹⁴ cations/cm²", "family": "thinner and thicker dipole layers between amorphous silica and largely crystalline hafnia", "design": {"dopant": "Nb", "codopant": "Tm", "share": 50, "cations": 12}, "added_cations_1e14_per_cm2": {"Nb": 5.44, "Tm": 5.44}, "method": "Learned potentials made this structure. NEP89 quenched the two films, and PET-MAD relaxed them, and then, with every mass set to 25 u, melted the middle of the stack at 5000 K, held it at 3200 K for 4.5 ps, cooled it to 1400 K in 9 ps and then to 100 K, and relaxed it. r²SCAN in our DFT code at 500 eV (PAW, Γ point, dipole correction) then relaxed it for up to 12 steps, towards 0.12 eV/Å. Atoms tagged 0 stayed where the potentials put them, and those tagged 2 moved as one body. The undoped stacks' and crystalline oxides' values were calculated beforehand in our DFT code, with the same PAW files. A threshold shift is the vacuum step of a blank, which is the same stack with a layer of HfO₂, less this stack's. The learned potential is poor for open 4f shells, so it melted Lu in place of Tm, and only the DFT relaxation tells the two apart. There Tm is trivalent, with its 4f electrons held in the core, so their levels are left out of the gap. The blank's layer has as many cations as this one. What HSE06 adds to the blank is taken from a blank with eight. No cell was tested for whether bonds still join the silica to the hafnia.", "check_against_measurements": "At this dose the method failed its check. With La, Al and Y, mean shifts from the blank were 0.37 V off, where predicting no shift gives 0.29, though the three came out in the measured order. From the stack with no layer, which wasn't the check's zero, they were 0.20 V off. The measured values were interpolated or scaled from other doses, and the other elements and quantities are unchecked at this one. No measured shift was compared for Nb. No measured shift was compared for Tm.", "limits": "There is no silicon channel, gate metal or fixed charge, and the layer was put at the interface by hand. The potentials have no explicit long-range electrostatics. PET-MAD's energies favour large dipoles more than r²SCAN's do, so it probably exaggerates differences between layers. The slab's free faces can set its gap. The melt's height is fixed by an assumed volume for each oxide, which the added thickness mostly repeats.", "note": "This is one small glass. Its step scatters from glass to glass by 0.6 to 1.2 V, depending on the layer, so only the mean of many is a prediction. A state's shares are as our DFT code divides it among the atoms, and another division would give other shares.", "caution": "Some of these results are doubtful; see the notes after them.", "zero_of_the_shifts": "The blank only adds HfO₂ to HfO₂, which should shift nothing, yet its vacuum step lies 0.41 ± 0.05 V from that of the stack with no layer, for an unknown cause. So the zero of these shifts is unsure by about that much, and those from the blank were mostly more negative than the measured ones. This layer's mean shift is negative from the blank and positive from the stack with no layer, so the calculation doesn't show which way it moves a threshold.", "threshold_shift_of_all_cells_V": {"mean": -0.107, "standard_error": 0.078, "cells": 128, "mean_from_the_stack_with_no_layer": 0.303}, "r2SCAN": {"vacuum_step_hafnia_less_silica_eV": -1.003, "slab_gap_eV": 3.346, "highest_filled_state_shares": {"Si": 0.0, "O": 0.95, "Hf": 0.05, "Nb": 0.0, "Tm": 0.0}, "lowest_empty_state_shares": {"Si": 0.01, "O": 0.32, "Hf": 0.03, "Nb": 0.63, "Tm": 0.01}, "threshold_shift_V": -1.559, "largest_force_left_eV_per_angstrom": 0.231, "dopants": {"Nb": {"effective_coordination_number": 4.91, "oxygen_bond_angstrom": 1.94, "share_of_its_oxygens_on_Si": 0.24, "share_of_its_oxygens_on_Hf": 0.55}, "Tm": {"effective_coordination_number": 5.12, "oxygen_bond_angstrom": 2.197, "share_of_its_oxygens_on_Si": 0.12, "share_of_its_oxygens_on_Hf": 0.65}}, "Si_O_Si_bridges": 42, "oxygens_on_one_Si": 12, "O_O_bonds": 0}, "structure_from_the_learned_potentials": {"cell_angstrom": [10.5, 10.5, 31.0], "elements": "Si O O O O O Si Si Si O O Si O O O O Si O Si O O Si Si O O O Si O O Si O O Si Si O Si O Si O O Si Si Si O O O O O Si O O O O O O O O O Si O O O Si O Si O Si O O O Si O Hf Hf Hf O O O O O O O O O O O O Hf Hf Hf O O Hf Hf Hf O Hf Hf O Hf Hf O O O O O Hf O O O Hf Hf O Hf O O O Hf O Hf O O O O O O O O Hf O O O O O O Hf Hf Hf O Hf O O O O O Nb O Tm Nb O O O O O O Tm O O Tm O O Tm Nb O Nb O Nb Nb O O O O O O Tm O O Tm O O", "tags": "111000101110100101011000000101000111100011001001010100101011011010010101222211222112211111121122212121211122111121112212211112222212212122211122111111111111111111111111111111111111", "positions_angstrom": [[8.96, 4.879, 11.583], [8.991, 5.201, 10.003], [3.965, 10.218, 9.762], [1.648, 9.165, 5.761], [3.771, 7.743, 5.383], [7.476, 1.032, 6.024], [0.968, 1.489, 13.254], [8.667, 5.42, 8.437], [1.044, 5.198, 13.212], [10.066, 1.817, 13.935], [3.727, 2.718, 11.106], [5.131, 8.196, 6.17], [7.909, 0.255, 14.526], [7.151, 5.95, 8.317], [3.136, 3.356, 7.326], [5.617, 6.709, 11.428], [9.757, 3.975, 6.415], [8.86, 3.292, 11.876], [4.71, 3.02, 7.298], [0.899, 10.447, 12.775], [1.906, 4.044, 9.713], [0.182, 9.459, 6.377], [2.316, 7.725, 6.079], [6.136, 0.165, 8.046], [9.752, 8.157, 6.04], [8.655, 4.036, 7.603], [6.038, 0.501, 6.486], [1.737, 9.08, 10.843], [9.465, 2.635, 5.61], [2.308, 3.466, 11.209], [4.958, 1.707, 6.36], [1.26, 6.576, 5.66], [10.224, 6.617, 6.225], [3.321, 9.044, 10.704], [5.641, 1.799, 16.34], [5.207, 2.731, 10.451], [8.334, 0.559, 12.095], [5.891, 5.716, 7.328], [1.317, 1.88, 8.628], [0.708, 3.971, 7.132], [5.604, 10.47, 9.597], [6.092, 5.319, 12.131], [0.189, 0.71, 8.787], [9.818, 6.382, 7.796], [4.979, 8.188, 16.867], [0.458, 9.828, 7.953], [9.933, 0.17, 5.661], [5.922, 1.264, 10.575], [9.016, 1.282, 6.377], [8.346, 3.631, 15.041], [6.062, 6.858, 6.154], [10.445, 0.387, 10.318], [9.345, 1.273, 7.998], [4.539, 5.926, 8.22], [3.565, 7.592, 10.028], [2.402, 7.455, 7.689], [7.686, 5.527, 12.345], [9.585, 5.311, 5.486], [0.389, 9.768, 11.395], [1.327, 2.401, 11.957], [4.741, 8.423, 7.741], [4.256, 8.898, 12.048], [3.436, 8.744, 16.798], [5.104, 2.772, 8.843], [5.75, 8.307, 11.65], [5.697, 9.625, 5.664], [1.774, 3.389, 8.197], [10.298, 5.503, 12.245], [5.662, 4.224, 6.728], [3.328, 10.385, 17.008], [3.788, 7.325, 8.496], [6.255, 9.145, 10.335], [4.465, 4.645, 25.177], [7.965, 9.897, 25.195], [6.215, 1.98, 24.08], [7.965, 0.865, 23.803], [3.256, 7.378, 21.645], [6.504, 2.478, 13.482], [6.216, 8.603, 25.564], [4.466, 3.392, 23.592], [7.968, 8.647, 23.61], [2.561, 2.244, 21.938], [2.908, 8.177, 15.369], [6.213, 5.792, 25.61], [6.212, 0.546, 25.616], [3.774, 4.884, 16.118], [8.848, 3.941, 17.724], [7.687, 8.674, 21.572], [2.158, 7.608, 19.76], [2.822, 4.377, 17.816], [6.178, 7.277, 21.92], [4.465, 0.864, 23.795], [4.274, 9.277, 21.456], [1.278, 4.06, 21.579], [4.464, 9.899, 25.192], [0.964, 0.866, 23.796], [0.965, 4.646, 25.183], [9.381, 9.575, 18.789], [4.467, 8.644, 23.609], [4.474, 2.979, 21.26], [7.963, 4.645, 25.181], [8.354, 5.221, 19.986], [2.715, 0.549, 25.613], [6.02, 2.682, 18.824], [6.188, 9.962, 21.574], [3.272, 4.679, 21.483], [2.716, 7.235, 24.09], [9.711, 3.353, 25.556], [9.883, 4.957, 21.859], [0.122, 7.971, 19.357], [4.751, 6.132, 20.689], [9.872, 2.353, 18.601], [9.718, 8.605, 25.566], [8.312, 3.663, 21.615], [9.673, 2.335, 22.034], [6.508, 4.652, 16.978], [7.965, 6.12, 23.797], [9.714, 1.983, 24.084], [4.34, 0.867, 20.352], [9.716, 7.236, 24.091], [2.717, 5.794, 25.61], [6.108, 6.15, 18.955], [2.418, 9.54, 20.597], [0.814, 3.022, 19.924], [0.679, 9.877, 16.265], [2.716, 3.353, 25.548], [0.96, 3.393, 23.598], [9.716, 0.548, 25.617], [2.715, 1.982, 24.079], [7.964, 3.393, 23.595], [7.956, 8.879, 17.419], [9.715, 5.793, 25.61], [0.966, 6.118, 23.796], [1.041, 5.92, 20.394], [0.965, 8.644, 23.609], [6.282, 8.103, 18.377], [0.965, 9.9, 25.191], [6.216, 7.236, 24.089], [6.214, 3.351, 25.55], [4.555, 1.457, 17.992], [5.892, 4.457, 20.812], [2.797, 2.28, 17.163], [4.466, 6.118, 23.792], [2.715, 8.606, 25.563], [8.086, 7.837, 19.742], [8.412, 9.403, 13.202], [0.128, 2.202, 16.644], [3.693, 6.297, 14.624], [9.91, 4.341, 15.946], [5.921, 10.362, 18.364], [1.648, 6.509, 13.952], [0.64, 4.189, 14.416], [0.983, 4.58, 17.336], [9.654, 8.818, 11.761], [9.437, 8.504, 14.399], [6.037, 3.639, 15.181], [5.908, 4.053, 11.095], [3.55, 2.98, 19.325], [2.09, 1.128, 20.166], [4.79, 8.222, 19.819], [9.827, 6.137, 15.906], [0.617, 7.848, 15.42], [9.687, 6.48, 20.433], [8.246, 2.707, 19.854], [1.544, 1.013, 16.271], [2.321, 4.703, 12.287], [8.261, 2.042, 13.204], [7.03, 4.332, 18.66], [6.334, 2.218, 21.916], [8.549, 0.869, 18.016], [6.758, 8.525, 12.904], [3.347, 5.936, 19.126], [2.392, 8.107, 17.854], [0.449, 0.524, 18.862], [6.844, 1.003, 20.147], [2.044, 1.453, 14.505], [8.601, 10.215, 20.496], [7.22, 0.273, 16.537], [9.469, 7.53, 21.944], [5.328, 5.205, 13.583]]}, "structure_after_r2SCAN": {"cell_angstrom": [10.5, 10.5, 31.0], "elements": "Si O O O O O Si Si Si O O Si O O O O Si O Si O O Si Si O O O Si O O Si O O Si Si O Si O Si O O Si Si Si O O O O O Si O O O O O O O O O Si O O O Si O Si O Si O O O Si O Hf Hf Hf O O O O O O O O O O O O Hf Hf Hf O O Hf Hf Hf O Hf Hf O Hf Hf O O O O O Hf O O O Hf Hf O Hf O O O Hf O Hf O O O O O O O O Hf O O O O O O Hf Hf Hf O Hf O O O O O Nb O Tm Nb O O O O O O Tm O O Tm O O Tm Nb O Nb O Nb Nb O O O O O O Tm O O Tm O O", "tags": "111000101110100101011000000101000111100011001001010100101011011010010101222211222112211111121122212121211122111121112212211112222212212122211122111111111111111111111111111111111111", "positions_angstrom": [[9.143, 4.916, 11.524], [9.071, 5.303, 9.971], [4.103, 10.223, 9.854], [1.648, 9.165, 5.761], [3.771, 7.743, 5.383], [7.476, 1.032, 6.024], [1.001, 1.663, 13.309], [8.667, 5.42, 8.437], [1.271, 5.444, 13.101], [10.061, 2.127, 13.848], [3.846, 2.8, 11.136], [5.131, 8.196, 6.17], [8.113, 0.376, 14.312], [7.151, 5.95, 8.317], [3.136, 3.356, 7.326], [5.918, 6.752, 11.148], [9.757, 3.975, 6.415], [9.07, 3.308, 11.621], [4.71, 3.02, 7.298], [0.768, 10.607, 12.861], [1.963, 4.048, 9.696], [0.182, 9.459, 6.377], [2.316, 7.725, 6.079], [6.136, 0.165, 8.046], [9.752, 8.157, 6.04], [8.655, 4.036, 7.603], [6.038, 0.501, 6.486], [1.943, 9.208, 11.099], [9.465, 2.635, 5.61], [2.423, 3.55, 11.201], [4.958, 1.707, 6.36], [1.26, 6.576, 5.66], [10.224, 6.617, 6.225], [3.48, 9.034, 10.779], [5.967, 2.299, 16.149], [5.294, 2.785, 10.431], [8.405, 0.463, 11.866], [5.891, 5.716, 7.328], [1.317, 1.88, 8.628], [0.708, 3.971, 7.132], [5.715, 10.524, 9.62], [6.278, 5.392, 11.961], [0.189, 0.71, 8.787], [9.818, 6.382, 7.796], [5.38, 8.648, 16.596], [0.458, 9.828, 7.953], [9.933, 0.17, 5.661], [6.038, 1.336, 10.571], [9.016, 1.282, 6.377], [8.586, 4.278, 14.937], [6.062, 6.858, 6.154], [10.571, 0.387, 10.325], [9.345, 1.273, 7.998], [4.539, 5.926, 8.22], [3.564, 7.602, 10.031], [2.402, 7.455, 7.689], [7.853, 5.501, 12.309], [9.585, 5.311, 5.486], [0.506, 9.83, 11.455], [1.471, 2.502, 11.998], [4.741, 8.423, 7.741], [4.488, 8.78, 12.056], [3.83, 9.154, 16.515], [5.104, 2.772, 8.843], [6.003, 8.306, 11.577], [5.697, 9.625, 5.664], [1.774, 3.389, 8.197], [10.459, 5.588, 12.17], [5.662, 4.224, 6.728], [3.662, 10.768, 16.798], [3.788, 7.325, 8.496], [6.449, 9.233, 10.317], [5.01, 5.234, 24.917], [8.51, 10.486, 24.936], [6.76, 2.57, 23.821], [8.51, 1.454, 23.543], [3.77, 7.938, 21.419], [6.806, 2.686, 13.386], [6.762, 9.192, 25.305], [5.011, 3.981, 23.333], [8.514, 9.236, 23.35], [3.12, 2.82, 21.708], [3.234, 8.62, 15.088], [6.758, 6.381, 25.35], [6.757, 1.135, 25.357], [3.846, 5.339, 15.974], [9.084, 4.376, 17.48], [8.259, 9.246, 21.284], [2.657, 8.14, 19.51], [3.099, 4.847, 17.749], [6.694, 7.84, 21.639], [5.01, 1.454, 23.535], [4.788, 9.825, 21.184], [1.821, 4.677, 21.376], [5.01, 10.488, 24.932], [1.51, 1.455, 23.536], [1.51, 5.235, 24.923], [9.894, 10.068, 18.384], [5.012, 9.233, 23.349], [5.021, 3.509, 21.007], [8.509, 5.234, 24.921], [8.879, 5.768, 19.684], [3.26, 1.138, 25.353], [6.508, 3.102, 18.622], [6.71, 10.482, 21.221], [3.837, 5.236, 21.245], [3.262, 7.824, 23.83], [10.257, 3.942, 25.296], [10.402, 5.545, 21.607], [0.63, 8.504, 19.095], [5.253, 6.688, 20.45], [10.406, 3.05, 18.416], [10.263, 9.194, 25.306], [8.855, 4.244, 21.371], [10.21, 2.91, 21.795], [6.66, 5.104, 16.845], [8.511, 6.709, 23.537], [10.259, 2.572, 23.825], [4.786, 1.399, 20.094], [10.262, 7.825, 23.831], [3.262, 6.382, 25.35], [6.593, 6.737, 18.726], [2.894, 10.067, 20.32], [1.367, 3.57, 19.794], [0.718, 10.144, 16.497], [3.261, 3.942, 25.288], [1.506, 3.982, 23.339], [10.261, 1.137, 25.357], [3.26, 2.571, 23.819], [8.51, 3.982, 23.336], [8.363, 9.446, 17.141], [10.26, 6.382, 25.351], [1.512, 6.707, 23.537], [1.562, 6.483, 20.16], [1.511, 9.232, 23.349], [6.7, 8.66, 18.107], [1.51, 10.489, 24.932], [6.761, 7.824, 23.829], [6.759, 3.94, 25.29], [4.956, 1.929, 17.818], [6.42, 4.995, 20.49], [3.008, 2.588, 17.223], [5.012, 6.707, 23.532], [3.26, 9.194, 25.303], [8.607, 8.387, 19.447], [8.594, 9.398, 13.158], [0.375, 2.621, 16.382], [3.924, 6.676, 14.397], [10.184, 4.692, 15.785], [6.361, 10.871, 18.11], [1.869, 6.808, 13.757], [0.973, 4.43, 14.321], [1.152, 4.736, 17.47], [9.827, 8.784, 11.737], [9.652, 8.645, 14.389], [6.41, 4.092, 14.995], [6.054, 4.108, 10.977], [4.106, 3.585, 19.071], [2.565, 1.669, 19.982], [5.189, 8.753, 19.528], [10.344, 6.498, 15.879], [0.973, 8.229, 15.379], [10.185, 7.04, 20.161], [8.784, 3.265, 19.656], [1.74, 1.317, 16.437], [2.494, 4.877, 12.152], [8.404, 2.006, 12.865], [7.39, 4.843, 18.471], [6.865, 2.767, 21.655], [9.02, 1.427, 17.876], [6.962, 8.443, 12.872], [3.804, 6.431, 18.901], [2.784, 8.441, 17.527], [1.007, 1.179, 18.5], [7.463, 1.521, 19.849], [2.044, 1.539, 14.553], [9.207, 10.719, 20.226], [7.665, 0.879, 16.367], [10.002, 8.086, 21.683], [5.467, 5.41, 13.384]]}, "notes_on_the_results": {"known_limit": "Where our DFT code holds a lanthanide's 4f shell in the core, it uses pslibrary's PAW files with an added f projector. That projector was set by agreement with VASP, so a repeat in VASP isn't wholly independent. "}, "run_times": ["melt and quench of 2 cells with the learned potential PET-MAD, 64 runs (180 atoms): 2,581 to 5,042 s each on 4 vCPUs (AMD EPYC, Intel Xeon).", "r²SCAN relaxation in our DFT code, 128 runs (180 atoms): 157 to 736 s each on 16 vCPUs (AMD EPYC, Intel Xeon).", "HSE06 single point in our DFT code, 4 runs (180 atoms): 952 to 1,019 s each on 16 vCPUs (AMD EPYC)."]}